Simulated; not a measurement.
{"formula": "UGa2", "space_group": "P6/mmm", "property": "altermagnetism and spin splitting", "method": {"name": "r²SCAN", "program": "dft", "known_error": "Its classing of a given order agreed with a second analysis for all 137 antiferromagnets in our tests, so it is as sure as the calculated order and structure."}, "notes": ["These values belong to the calculated collinear order, which may well not be the real one, and another order would have others.", "The values leave out spin–orbit coupling.", "The remaining notes are on the crystal's structure and ground state.", "A partly filled 5f shell has several states in r²SCAN, and a calculation can end in one that is up to 0.1 eV per atom above the lowest, with another gap and another ranking of the magnetic orders. In our tests, r²SCAN's volumes for metals with moments on uranium ran from 4% too small to 7% too large.", "The moments on uranium are the spins alone, without the orbital moment, which opposes the spin and is usually as large or larger. The real moments on uranium, and their order, may be quite different, and in many such metals they vanish.", "DFT can miss strong correlation in the 5f bands of uranium, so the real states at the Fermi level may be quite different.", "r²SCAN can give a metal moments that are too large, or that the real one lacks, and can choose the wrong order."], "caution": "The crystal's structure or ground state is in some doubt; see the notes after the results.", "structure": {"cell": {"a": 4.241, "c": 4.1}, "sites": [["U", "1a", 0, 0, 0], ["Ga", "2d", "1/3", "2/3", 0.5]], "relaxed_in": "r²SCAN", "starting_structure": "a measured one from the Crystallography Open Database"}, "values": {"is_altermagnet": false, "largest_spin_moment_within_a_sphere_μB": 2.56}, "measured": ["Measured: ordered moment 3 μB (for U, give or take 0.2, by neutron diffraction, on a powder)."], "ground_state": {"method": "r²SCAN", "program": "dft", "energy_above_hull_meV_per_atom": 0, "magnetic_order": "antiferromagnetic"}, "notes_on_the_results": {"notes": ["In the calculated order, spins are parallel out to 4.10 Å, and opposed in 2/3 of the U–U pairs at 4.24 Å and in 2/3 at 5.90 Å. The real crystal's pattern can be another.", "It isn't an altermagnet, since a translation takes one spin's atoms to the other's, which makes the two spins' bands the same at every k-point. None of the orders that were searched is one.", "The remaining notes are on the crystal's structure and ground state.", "In its magnetic order, a distortion strains the crystal by up to 0.9% and shifts atoms by up to 0.01 Å, which is averaged out in the structure that is given."]}}